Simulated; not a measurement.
{"formula": "MgZrN2", "space_group": "I4_1/amd", "property": "point defect", "of": {"defect": "Mg on Zr's site"}, "method": {"name": "r²SCAN supercell at one k-point, searched from several starting structures in PBEsol, corrected for its size, and set against HSE06's band edges", "program": "VASP 6.6.1, with our DFT code for the band edges and the permittivity, and pydefect 0.10.1 for the correction", "known_error": "This sort of defect wasn't checked systematically, but donors' levels deeper than 0.1 eV were 0.4 eV from measured ones on average, and anion vacancies' 0.6 eV; formation energies were 0.5 eV off for Schottky and Frenkel pairs, nearly all in halides, and a like calculation of neutral oxygen vacancies was 0.8 eV off."}, "notes": ["Charges from 0 to −2 were calculated, in a supercell of 80 atoms whose images lie 10.0 Å apart. There, at one mean-value k-point, away from Γ, VASP relaxed nine defect structures with PBEsol, and then, with r²SCAN, the best at each charge that the defect held. A relaxation stops, often at its first step in the second functional, once it is predicted to gain under 4 meV more in the first or 8 meV in the second, and that gain is counted. One that runs out of steps may have up to 50 meV left. The size correction (after Kumagai and Oba) uses a static permittivity of 42 to 56 by axis.", "N₂ is taken as no richer than at 1000 K and 1 bar, and all else is at 0 K.", "Only the nearest neighbours are listed, so longer bonds may be left out."], "structure": {"origin_choice": 2, "cell": {"a": 4.457, "c": 9.209}, "sites": [["Mg", "4a", 0, 0.75, 0.125], ["Zr", "4b", 0, 0.25, 0.375], ["N", "8e", 0, 0.25, 0.1347]], "relaxed_in": "r²SCAN", "starting_structure": "a calculated one from the Materials Project"}, "values": {"host_band_gap_eV": 1.6, "stable_charges": [0, -1, -2], "further_charges_may_be_stable": true, "transition_levels": [{"charges": "0/-1", "above_valence_band_eV": 0.0, "below_conduction_band_eV": 1.59, "kind": "shallow acceptor"}, {"charges": "-1/-2", "above_valence_band_eV": 0.01, "below_conduction_band_eV": 1.58, "kind": "shallow acceptor"}], "formation_energy_with_fermi_level_at_valence_band_top_eV": {"0": 3.32, "-1": 3.32, "-2": 3.33}, "formation_energy_with_fermi_level_in_mid_gap_eV": 1.74, "growth_for_these_energies": {"favours_the_defect": "most", "chemical_potentials_from_elements_at_0_K_eV": {"Mg": -0.85, "Zr": -3.53}, "in_equilibrium_with": ["N₂ gas at 1000 K and 1 bar", "solid Mg₃N₂ from the Materials Project"]}, "opposite_growth": {"chemical_potentials_from_elements_at_0_K_eV": {"Mg": 0.0, "Zr": -1.63}, "in_equilibrium_with": ["solid MgZr₃N₄ from our own calculations"], "adds_to_formation_energy_eV": 1.05}}, "ground_state": {"method": "r²SCAN", "program": "our DFT code", "energy_above_hull_meV_per_atom": 0, "magnetic_order": "none"}, "notes_on_the_results": {"notes": ["Aligned by the mean electrostatic potential, HSE06's valence-band top lies 0.53 eV below r²SCAN's, and its conduction-band bottom 0.07 eV above r²SCAN's, whose gap is 1.00 eV with the supercell's settings. Unless it is said below, a deep level stays put while those edges move, so its depth changes by that edge's shift.", "The level (0/−1) is shallow: no deeper state of its hole was found by a search that began in PBEsol, and a hydrogen-like model with a calculated band mass of 0.62 free-electron masses binds it by under 0.01 eV. The level (−1/−2) is shallow: no deeper state of its hole was found by a search that began in PBEsol, and a hydrogen-like model with a calculated band mass of 0.62 free-electron masses binds it by roughly 0.013 eV.", "At a charge of −2, it has 6 N at 2.27 Å, where Zr had 6 N at 2.22 Å.", "No run was made at a positive charge, since the search stops where PBEsol shows no level of the defect's own for more holes, so such a state isn't ruled out.", "The remaining notes are on the crystal's structure and ground state.", "At its size, the gap in r²SCAN is typically 20 to 40% too narrow, by our tests, and can be under half the real one."]}, "run_times": {"this_property": ["Our DFT code, r²SCAN single point (8 atoms, 5×5×5 k-mesh): 2 s on 4 vCPUs (AMD EPYC 9R45).", "Our DFT code, HSE06 single point (8 atoms, 147 k-points): 9.7 min on 16 vCPUs (Intel Xeon).", "Our DFT code, r²SCAN single point with band energies (8 atoms, 245 k-points, bands at 4 k-points): 4 s on 4 vCPUs (Intel Xeon 6975P-C).", "Our DFT code, r²SCAN DFPT Γ-point phonons, permittivity and Born charges with their ground state (8 atoms, 245 k-points, 980-point k-mesh for the density and further k-points of its own for the field's response): 32 s on 16 vCPUs (Intel Xeon).", "pydefect, finite-size charge corrections, 8 runs: 2 to 4 s each on 4 vCPUs (AMD EPYC), summing to 23 s.", "Its runs, timed or not, include those on the perfect crystal, and any on an element, but not those behind its hull of competing phases."]}}